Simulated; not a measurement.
{"formula": "AuCrS2", "space_group": "R3m", "property": "relaxed structure and formation energy", "method": {"name": "r²SCAN", "program": "our DFT code", "known_error": "On compounds other than oxides and halides in our tests, it missed measured formation enthalpies by 0.06 eV per atom and volumes by 1.6% on average. Its competing phases and elements may have used any of our builds. Put on one zero, their energies agreed within 0.13 meV per atom in nine of ten, but about one magnetic run in fifty ended in another state."}, "notes": ["A learned potential took the relaxation's first steps, and DFT finished it. No distortion of lower symmetry was looked for, except any that an order of spins or orbitals brings, so the crystal may be unstable against one.", "The values with spin–orbit coupling rest on a further run, with no atom moved and the spins started along c. All the others leave it out. In our tests on six compounds, our DFT code and VASP differed by 0.01 eV per atom on average in the coupling's effect on the formation energy.", "The hull is built from a list of measured and predicted phases of these elements, in the same method. Most of those were relaxed by a learned potential and then loosely by DFT, which in a few left the potential's cell as it was.", "In our tests the cohesive energies of 22 transition metals missed by 0.4 eV per atom on average, and a compound carries its elements' errors in proportion.", "A label such as S1 counts that element's sites, in the structure's order.", "The formation energy is relative to fcc Au, antiferromagnetic bcc Cr and orthorhombic S₈.", "A real form can lie above another if it is made at high pressure or temperature. DFT can also misrank two forms, as r²SCAN puts rutile above anatase, and hcp Co above bcc.", "Its gap is called direct or indirect in the zone of the magnetic cell, which is twice as large as the crystal's primitive cell and folds its bands.", "With spin–orbit coupling a gap in r²SCAN is usually too narrow, so it needn't be nearer the real one than the gap without.", "r²SCAN can choose the wrong magnetic order, or give one to a crystal that really has none."], "caution": "Some of these results are doubtful; see the notes after them.", "values": {"formation_energy_eV_per_atom": -0.58, "energy_above_hull_meV_per_atom": 176, "cohesive_energy_eV_per_atom": 3.78, "band_gap_eV": 1.13, "gap_is_direct": false, "least_direct_gap_eV": 1.44, "density_g_per_cm3": 7.18, "volume_Å3_per_atom": 18.11, "magnetic_order": "antiferromagnetic", "kind_of_order_is_decided_in_this_method": true, "net_moment_μB_per_formula_unit": 0.0, "formation_energy_with_spin_orbit_eV_per_atom": -0.566, "band_gap_with_spin_orbit_eV": 1.01, "dimensions_of_bonding": 3, "is_polar": true, "nearest_neighbours_Å": {"Au–S": 2.3, "Cr–S": 2.39}, "neighbours": {"Au": "4 S (1 at 2.30 and 3 at 2.75 Å) [AuS₄, with angles of 80 and 132°]", "Cr": "6 S (3 at 2.39 and 3 at 2.44 Å) [CrS₆ octahedron, angles 86 to 95°]", "S1": "3 Cr at 2.44 Å and 3 Au at 2.75 Å", "S2": "1 Au at 2.30 Å and 3 Cr at 2.39 Å"}, "shortest_distances_of_other_pairs_Å": {"Au–Cr": 3.19, "Au–Au": 3.52, "Cr–Cr": 3.52}, "lowest_mixture_of_other_formulas": [{"formula": "Cr2S3", "space_group": "R-3", "share_of_atoms": 0.625, "formation_energy_eV_per_atom": -1.044, "structure_is_from": "the Materials Project"}, {"formula": "Au2S", "space_group": "Pn-3m", "share_of_atoms": 0.375, "formation_energy_eV_per_atom": -0.112, "structure_is_from": "the Materials Project"}], "energy_above_that_mixture_meV_per_atom": 114}, "measured": ["Measured: volume 18.78 Å³/atom (diffraction)."], "structure": {"cell": {"a": 3.523, "c": 20.224}, "sites": [["Au", "3a", 0, 0, 0], ["Cr", "3a", 0, 0, 0.1577], ["S", "3a", 0, 0, 0.4248], ["S", "3a", 0, 0, 0.886]], "relaxed_in": "r²SCAN", "before_relaxation": {"source": "a guess, made by putting other elements into another crystal's structure, and relaxing or resizing it with learned potentials", "space_group": "R3m", "cell": {"a": 3.491, "c": 20.422}, "sites": [["Au", "3a", 0, 0, 0], ["Cr", "3a", 0, 0, 0.1581], ["S", "3a", 0, 0, 0.4251], ["S", "3a", 0, 0, 0.8868]]}}, "repeats": [{"of": "relaxation and ground state", "report": ["VASP relaxed AuCrS₂ again in r²SCAN, from our DFT code's structure but with its own starting spins, with VASP's own PAW files and energies of the elements. Our DFT code's values are in brackets.", "It has space group R3m, with a = 3.524 Å (3.523 Å), c = 20.226 Å (20.224 Å), and no atom shifted by more than 0.002 Å within the cell.", "Formation energy: −0.590 eV per atom (−0.580).", "Volume: 18.12 Å³ per atom (18.11).", "Gap: 1.15 eV (1.13).", "Net moment: 0.00 μB per formula unit (0.00).", "Largest site moment: 2.74 μB (2.74).", "Magnetism: antiferromagnetic, with no net moment. Spins are parallel out to 6.10 Å, and opposed in half of the Cr–Cr pairs at 7.04 Å and in all at 7.87 Å. The spins form alternating (001) layers, 6.7 Å apart. The moments within atomic spheres, whose radii are about 0.4 of each atom's shortest bond and so grow with it, are Cr ±2.74, S1 ±0.04, S2 ±0.07 μB.", "This is the lowest state found from eight collinear starts. On the structure relaxed from parallel spins, rougher runs with fewer k-points give the states these energies in meV per Cr, by the share of Cr–Cr pairs that are opposed: this order (none at 3.52 Å and half at 7.04 Å), −5.1; none at 3.52 Å and 1/4 at 7.04 Å, −2.8; parallel, 0; 1/3 at 3.52 Å and 5/12 at 7.04 Å, +7.0. With the full k-points, and relaxed only where that promised a gain, this state lies 4.9 meV per Cr below parallel spins. Relaxing this order promised next to no gain, so its structure is the one to which the parallel start relaxed. The list leaves out further states, from +17.6 up."], "run_times": {"this_calculation": ["The learned potential PET-OMat, finite-difference Hessian to precondition DFT's relaxation (4 atoms): 14 s on 4 vCPUs (AMD EPYC)."]}}], "notes_on_the_results": {"notes": ["Through its 4 S, Au shares a face with 1 Cr, and corners with 6 Au (Au–S–Au 80°) and 9 Cr. Through its 6 S, Cr shares a face with 1 Au, edges with 6 Cr, and corners with 9 Au.", "The crystal lies 176 meV per atom above another structure of this formula, a measured one (COD 1510099) in space group R-3m. That structure has a formation energy of −0.756 eV per atom and 19.3 Å³ per atom, and is listed with 4 atoms in its primitive cell. On its own mesh of k-points, that structure's gap is 1.2 eV in r²SCAN (a full calculation may find another magnetic order, and a gap that differs by about 1 eV).", "The relaxed crystal is itself among the listed phases, and the Materials Project or the COD lists a sample in its space group.", "Without a U, the gap in r²SCAN of a compound with moments on an open d shell can be several times too narrow."]}, "run_times": {"relaxation_and_ground_state": ["The learned potential PET-OMat, first guess at the structure, which DFT may not use (4 atoms): 11 s on 4 vCPUs (AMD EPYC).", "Our DFT code, r²SCAN single point, 10 runs: from 6 s (4 atoms, 256 k-points, light settings) to 15 s (16 atoms, 64 k-points, spin-polarised, light settings) on 4 vCPUs (AMD EPYC), summing to 1.9 min.", "Our DFT code, r²SCAN single point, 2 runs (16 atoms, 64 k-points, spin-polarised, light settings): 10 to 12 s each on 16 vCPUs (AMD EPYC).", "Our DFT code, r²SCAN relaxation (4 atoms, 256 k-points, spin-polarised, 6 steps): 13 s on 4 vCPUs (AMD EPYC).", "Our DFT code, r²SCAN single point with band energies (8 atoms, 289 k-points, bands at 59 k-points, spin-polarised): 9 s on 16 vCPUs (AMD EPYC).", "Our DFT code, r²SCAN single point with band energies, 3 runs (8 atoms, spin-polarised): from 9 s (49 k-points, bands at 10 k-points) to 27 s (289 k-points, bands at 45 k-points) on 4 vCPUs (AMD EPYC), summing to 62 s.", "Our DFT code, r²SCAN+SOC single point with band energies (8 atoms, 49 k-points, bands at 10 k-points): 17 s on 4 vCPUs (AMD EPYC).", "Our DFT code, r²SCAN+SOC single point with band energies (8 atoms, 49 k-points, with a search for the band edges over many further k-points): 11 s on 16 vCPUs (AMD EPYC).", "Together these used 26 vCPU-minutes."]}}